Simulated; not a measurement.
{"formula": "Ni3P2Se8", "space_group": "P-3m1", "property": "electric field gradients and quadrupole couplings", "method": {"name": "r²SCAN+rVV10", "program": "our DFT code", "known_error": "In our tests on 74 crystals, 83 quadrupole couplings of various elements lay typically 10% from the measured ones, and within 25% four times in five, though small ones can be far off."}, "notes": ["The gradients are for atoms at rest. Vzz is the tensor's principal value of largest size. A coupling is the size of eQVzz/h, for the isotope's tabulated quadrupole moment Q (Stone, IAEA, INDC(NDS)-0833, 2021). A site's number counts its element's sites in the structure's order.", "The gradient at Ni is less sure than the known error says. In our repeats of gradients over 0.3 × 10²¹ V/m² that passed our other checks, our DFT code's and VASP's sizes differed by over a quarter at 17 of 48 sites of Ni and 12 of 44 of Ir, against 4% of all others."], "caution": "The crystal's structure or ground state is in some doubt; see the notes after the results.", "values": {"sites": {"Ni": {"Vzz_1e21_V_per_m2": -13.7, "asymmetry": 0.08, "Vzz_axis": "at 90° to its shortest bond (to Se)", "isotope": "61Ni", "quadrupole_coupling_size_MHz": 53.7, "highest_NQR_line_MHz": 26.9}, "P": {"Vzz_1e21_V_per_m2": -2.88, "asymmetry": 0.0}, "Se1": {"Vzz_1e21_V_per_m2": 40.7, "asymmetry": 0.0}, "Se2": {"Vzz_1e21_V_per_m2": 28.7, "asymmetry": 0.34}}}, "structure": {"cell": {"a": 7.163, "c": 6.929}, "sites": [["Ni", "3e", 0.5, 0, 0], ["P", "2d", "1/3", "2/3", 0.3543], ["Se", "2d", "1/3", "2/3", 0.6555], ["Se", "6i", 0.179, 0.821, 0.1753]], "relaxed_in": "r²SCAN+rVV10", "starting_structure": "a calculated one from the Open Quantum Materials Database"}, "ground_state": {"method": "r²SCAN+rVV10", "program": "our DFT code", "energy_above_hull_meV_per_atom": 121, "magnetic_order": "none"}, "notes_on_the_results": {"notes": ["Among the atoms of Ni, Vzz lies along 3 different directions.", "By Löwdin's projections, Ni's d orbitals hold 8.85 electrons, and dxy + dx²−y² − (dxz + dyz)/2 − dz² is −0.70, with z along the axis of Vzz. These counts move charge from anions to cations, so they compare only between sites with like neighbours, and to about 0.03 electron. A positive imbalance makes Vzz more positive, but uneven p orbitals, which aren't counted, often outweigh it.", "The remaining notes are on the crystal's structure and ground state.", "At its size, the gap in r²SCAN+rVV10 is typically 20 to 40% too narrow, by our tests, and can be under half the real one."]}, "run_times": {"this_property": ["Our DFT code, r²SCAN+rVV10 single point with electric field gradients (13 atoms, 144 k-points): 35 s on 4 vCPUs (AMD EPYC).", "Our DFT code, r²SCAN+rVV10 single point (13 atoms, 144 k-points): 37 s on 4 vCPUs (AMD EPYC).", "Together these used 4.8 vCPU-minutes."]}}